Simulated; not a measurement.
{"formula": "YFe", "space_group": "R-3m", "property": "magnetic ground state among collinear orders", "method": {"name": "r²SCAN+rVV10", "program": "dft", "known_error": "On metals of V to Ni other than oxides and halides in our tests, it told rightly whether a magnet has a net moment or is an antiferromagnet in 82 of 96, made strong magnets' net moments 14% too large on average, and gave moments to 13 of 22 that have no magnetic order. Its competing phases and elements may have used any of our builds. Put on one zero, their energies agreed within 0.13 meV per atom in nine of ten, but about one magnetic run in fifty ended in another state."}, "notes": ["The moments are spins alone, and a site's is that within a sphere whose radius is about 0.4 of its atom's shortest bond.", "Moments that are too large can reverse the polarisation's sign, as they do in iron.", "r²SCAN puts the magnetic metals Cr, Fe and Co too low in energy beside many of their compounds, so one that has been made can seem unstable, most of all where that element is among its competing phases.", "In our tests, without rVV10, r²SCAN made most magnetic metals' net moments too large, a few by over half. A weak moment can be several times too large, and even a large one may not be real."], "caution": "Some of these results are doubtful; see the notes after them.", "structure": {"cell": {"a": 4.003, "c": 19.921}, "sites": [["Y", "6c", 0, 0, 0.0911], ["Fe", "6c", 0, 0, 0.3249]], "relaxed_in": "r²SCAN+rVV10", "starting_structure": "a calculated one, made by putting other elements into a structure from the Materials Project or the Crystallography Open Database and relaxing it with the learned potential PET-OMat"}, "values": {"magnetic_order": "ferromagnetic", "kind_of_order_is_decided_in_this_method": true, "net_moment_μB_per_formula_unit": 1.54, "magnetisation_T": 0.39, "site_moments_μB": {"Y": -0.23, "Fe": 2.22}, "spin_polarisation_at_fermi_level_percent": -11, "list_of_orders": [{"order": "parallel spins", "energy_meV_per_magnetic_atom": 0}, {"order": "spins opposed in none of the Fe–Fe pairs at 2.34 Å and half at 6.69 Å", "energy_meV_per_magnetic_atom": 23}, {"order": "spins opposed in none of the Fe–Fe pairs at 2.34 Å and all at 6.69 Å", "energy_meV_per_magnetic_atom": 44}, {"order": "spins opposed in 1/3 of the Fe–Fe pairs at 2.34 Å and 2/3 at 6.69 Å", "energy_meV_per_magnetic_atom": 80}, {"order": "spins opposed in all of the Fe–Fe pairs at 2.34 Å and none at 6.69 Å", "energy_meV_per_magnetic_atom": 309}]}, "ground_state": {"method": "r²SCAN+rVV10", "program": "dft", "energy_above_hull_meV_per_atom": 170}, "notes_on_the_results": {"notes": ["By their coarse meshes of k-points, the list's energies can be several meV off.", "The polarisation is averaged over about 0.1 eV, and is negative since it favours the minority spin.", "Another structure of this formula, one built by analogy in space group Pnma, lies 35 meV per atom below the crystal.", "This is the lowest state found from 15 collinear starts. The list's distances and energies, per Fe, are from rougher runs with fewer k-points, on the structure relaxed from parallel spins. With the two compared states relaxed and with the full k-points, the best other state of short period (spins opposed in none of the pairs at 2.34 Å and all at 6.69 Å) lies 26 meV per Fe higher. An order that turns over less often, as with two layers up and two down, or unevenly, as with one spin in four, lies closer to parallel spins, at +21 meV per Fe with the full k-points, but isn't counted as the best other state. The list leaves out further states, from +94 up.", "The best other state, which lay at +44 meV per Fe in the rougher runs, has relaxed into a structure that differs from the ground state's by a strain of up to 5.9% and shifts of up to 0.03 Å. A start with parallel spins that is relaxed from there reaches no clearly lower form."]}}